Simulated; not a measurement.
{"formula": "V3Sn", "space_group": "Pm-3n", "property": "relaxed structure and ground state", "method": {"name": "B3LYP", "program": "dft", "in_general": "The crystal is relaxed with density functional theory in a plane-wave PAW code, using B3LYP, a hybrid functional that was fitted to molecules, with a fifth of exact exchange, with spin. DFT starts from a learned potential's guess (PET-MAD or PET-OMat) where that lies near the starting structure, and from the starting structure too where the guess goes far. A few collinear magnetic orders are tried wherever a moment survives, and the relaxation keeps the starting symmetry unless such an order lowers it. All this is at 0 K, for perfectly ordered crystals, without zero-point energy, spin–orbit coupling, a Hubbard U or long-range dispersion forces. Here r²SCAN relaxes each crystal first and searches its magnetic orders. B3LYP then relaxes it again on a coarser k-mesh, and its energy is corrected to the usual mesh by the change that r²SCAN shows between the two. In HSE06, where we tested it, that leaves an error of about 2 meV per atom in an insulator, and up to 20 in a metal. Where both functionals give a crystal no moments and a gap of over 0.15 eV, and r²SCAN shows that the coarser mesh displaces its structure, that is corrected in the same way."}, "caution": "Some of these results are doubtful; see the notes after them.", "values": {"volume_Å3_per_atom": 16.84, "density_g_per_cm3": 6.69, "band_gap_eV": 0.48, "least_direct_gap_eV": 0.73, "magnetic_order": "antiferromagnetic", "net_spin_moment_μB_per_formula_unit": 0.0, "largest_atomic_spin_moment_μB": 1.93}, "structure": {"cell": {"a": 5.127}, "sites": [["V", "6c", 0.25, 0, 0.5], ["Sn", "2a", 0, 0, 0]], "relaxed_in": "B3LYP", "starting_structure": "a measured one from the Crystallography Open Database", "before_relaxation": {"space_group": "Pm-3n", "cell": {"a": 4.97}, "sites": [["V", "6c", 0.25, 0, 0.5], ["Sn", "2a", 0, 0, 0]]}}, "measured": ["Measured at an unlisted temperature: a = 4.970 Å (Kanematsu, Transactions of the Japan Institute of Metals, 1986; COD 1540204). The relaxed volume is 9.8% larger."], "notes_on_the_results": {"notes": ["Relaxed V₃Sn: space group Pm-3n, 8 atoms in the primitive cell, 16.84 Å³ per atom, 6.69 g/cm³", "Neighbours: V has 10 V (2 at 2.56 and 8 at 3.14 Å) and 4 Sn at 2.87 Å. Sn has 12 V at 2.87 Å [icosahedron].", "Formation energy: −0.270 eV per atom, from bcc V (space group Im-3m) and grey Sn (space group Fd-3m).", "Magnetism: antiferromagnetic, with no net moment. Spins are opposed in all of the V–V pairs at 2.56 Å and in half at 3.14 Å. The spins form alternating (111) layers, 1.5 Å apart. The moments within atomic spheres, whose radii are about 0.4 of each atom's shortest bond and so grow with it, are V ±1.93 μB. This order is the lowest that a search in r²SCAN found from 18 collinear starts. B3LYP didn't give both parallel and opposed spins in states that can be compared, so no energy between orders is given. In r²SCAN itself, the best order with opposed spins lies 56 meV per V below parallel spins.", "This order shifts atoms by up to 0.04 Å, which is averaged out in the structure above.", "B3LYP began from r²SCAN's result, and ran on a coarser k-mesh. r²SCAN makes this crystal a metal, unlike B3LYP, so it can't correct the energy for that mesh, which may leave it off by a few meV per atom.", "r²SCAN had relaxed the crystal to 15.87 Å³ per atom.", "Band gap (B3LYP): 0.48 eV, indirect, from a point near k = (0.2, 0.2, 0.2) to a point near k = (0.48, 0.45, 0.45). The least direct gap is 0.73 eV, at a point near k = (0.21, 0.21, 0.21). Here k is in the reciprocal axes of the conventional cell. On this structure r²SCAN has no gap."]}, "run_times": {"this_calculation": ["r²SCAN single point, 19 runs: from 5 s (8 atoms, 256 k-points, light settings) to 56 s (8 atoms, 686 k-points, spin-polarised) on 4 vCPUs (AMD EPYC), summing to 5.7 min.", "r²SCAN single point, 5 runs (16 atoms, 128 k-points, spin-polarised, light settings): 6 to 15 s each on 16 vCPUs, summing to 41 s.", "r²SCAN relaxation, 4 runs (8 atoms, spin-polarised): from 9 s (500 k-points, 4 steps) to 25 s (256 k-points, 7 steps) on 16 vCPUs, summing to 55 s.", "B3LYP single point, 2 runs (8 atoms, spin-polarised): 30 s (108 k-points) and 56 s (5×5×5 k-mesh) on 16 vCPUs (AMD EPYC).", "B3LYP single point, 3 runs (8 atoms): from 22 s (5×5×5 k-mesh) to 2.2 min (5×5×5 k-mesh, spin-polarised) on 16 vCPUs, summing to 4.2 min.", "B3LYP relaxation (8 atoms, 5×5×5 k-mesh, spin-polarised, 6 steps): 1.7 min on 16 vCPUs (AMD EPYC).", "r²SCAN single point with band energies, 3 runs (8 atoms, 686 k-points, spin-polarised): from 14 s (bands at 182 k-points) to 41 s (bands at 570 k-points) on 16 vCPUs (AMD EPYC), summing to 72 s.", "B3LYP single point with band energies, 3 runs (8 atoms, 108 k-points, spin-polarised): from 54 s (bands at 7 k-points) to 87 s (bands at 11 k-points) on 16 vCPUs, summing to 3.3 min.", "Together these used 3.9 vCPU-hours."]}}